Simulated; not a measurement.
{"formula": "Pd3AuSb8", "space_group": "R-3", "property": "Mössbauer parameters", "of": {"nucleus": "197Au"}, "method": {"name": "r²SCAN", "program": "dft", "known_error": "Those of linear gold(I) were 11 to 38% too small, and those of square-planar gold(III) up to 1.9 mm/s off, most of all where the measured one is near zero."}, "notes": ["Spin–orbit coupling is left out, which can move the gradients at and beside Au and Sb. In our tests it moved some heavy elements' by next to nothing, and Bi's in Bi₂Se₃ by over half.", "The line was fitted to shifts from −1.47 to +2.45 mm/s, so one outside that range may be further off."], "values": {"sites": {"Au": {"isomer_shift_mm_per_s": null, "quadrupole_splitting_mm_per_s": -0.21, "Vzz_1e21_V_per_m2": -1.94, "asymmetry": 0, "Vzz_axis": "along c"}}}, "structure": {"cell": {"a": 9.287, "c": 11.389}, "sites": [["Pd", "9d", 0.5, 0, 0.5], ["Au", "3b", 0, 0, 0.5], ["Sb", "6c", 0, 0, 0.1255], ["Sb", "18f", 0.0012, 0.2565, 0.6277]], "relaxed_in": "r²SCAN", "starting_structure": "a calculated one from the Materials Project"}, "ground_state": {"method": "r²SCAN", "program": "dft", "energy_above_hull_meV_per_atom": 0, "magnetic_order": "none"}, "notes_on_the_results": {"notes": ["The parameters are for atoms at rest. Velocities are for the γ ray of 77.3 keV. The splitting has the sign of eQVzz, for the ground level's tabulated quadrupole moment Q of +547 mb (Stone, IAEA, INDC(NDS)-0833, 2021).", "At Au the isomer shift comes out as +2.84 mm/s.", "At Au, a coarser mesh of k-points changes the quadrupole splitting by 0.03 mm/s.", "By Löwdin's projections in the DFT code, Au's d orbitals hold 9.52 electrons, and dxy + dx²−y² − (dxz + dyz)/2 − dz² is −0.04, with z along the axis of Vzz. These counts move charge from anions to cations, so they compare only between sites with like neighbours, and to about 0.03 electron. A positive imbalance makes Vzz more positive, but uneven p orbitals, which aren't counted, often outweigh it.", "The isomer shift is against a source in Pt, from the density at the nucleus by a straight line that is fitted to the measured shifts of 12 sites. It misses those by nearly a fifth of their range, so the shift isn't given as a value."]}, "run_times": {"this_property": ["r²SCAN single point with electric field gradients (12 atoms, 686 k-points): 63 s on 4 vCPUs (Intel Xeon).", "r²SCAN single point with electric field gradients on a coarser k-mesh as a check (12 atoms, 324 k-points): 35 s on 4 vCPUs (Intel Xeon).", "r²SCAN single point (12 atoms, 324 k-points): 14 s on 16 vCPUs (AMD EPYC).", "Together these used 10 vCPU-minutes."]}}